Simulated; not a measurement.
{"formula": "LiYO2", "space_group": "P2_1/c", "property": "Seebeck coefficient against doping and temperature", "of": {"carriers": "electrons"}, "method": {"name": "Boltzmann equation at a constant relaxation time, on HSE06's bands with spin–orbit coupling, as our own script fitted them to its levels and r²SCAN's", "program": "The DFT code and BoltzTraP2 26.3.1", "known_error": "In our only tests with gaps over 1 eV in r²SCAN, on three oxides and TiCoSb, whose gaps reach 2.2 eV, it fell short of all 14 measured coefficients, typically by a third."}, "notes": ["BoltzTraP2 interpolated the bands from 430 k-points that symmetry leaves distinct, and misses further points near the edges by about 2 meV.", "Each mass is that of one parabolic band with as many electrons and the same conductivity or Seebeck coefficient.", "The values without an axis are for grains of all orientations side by side. In so low a symmetry the axes are the conductivity's principal ones, which are found anew at each doping and temperature.", "While one sign of carrier conducts, the coefficient depends on how the relaxation time changes with energy, and not on its length. The second set of values has scattering in proportion to the density of states, which in doped crystals missed measurements by more, nearly always falling short, and sometimes had the wrong sign.", "The highest power factor is sought among the dopings of 10¹⁷ to 10²¹ per cm³ that give the coefficient the carriers' own sign, and leave the Fermi level within 0.5 eV of the gap.", "Doping only moves the Fermi level in the static crystal's bands, which is crude at 10²¹ per cm³. Phonon drag and polarons are left out, and whether the crystal can be so doped or so heated isn't calculated.", "The remaining notes are on the crystal's structure and ground state.", "A real form can lie above another if it is made at high pressure or temperature. DFT can also misrank two forms, as r²SCAN puts rutile above anatase, and hcp Co above bcc.", "The gap in r²SCAN is typically 20 to 30% too narrow, by our tests."], "caution": "Some of these results are doubtful; see the notes after them.", "structure": {"cell": {"a": 6.2, "b": 6.099, "c": 6.31, "beta": 119.65}, "sites": [["Li", "4e", 0.203, 0.1596, 0.4259], ["Y", "4e", 0.2693, 0.6321, 0.5254], ["O", "4e", 0.0487, 0.6063, 0.7371], ["O", "4e", 0.4839, 0.1772, 0.1458]], "relaxed_in": "r²SCAN", "starting_structure": "a calculated one from the Materials Project"}, "values": {"net_doping_per_cm3": [1e+18, 1e+19, 1e+20, 1e+21], "seebeck_coefficient_microvolt_per_K": {"300 K": [-402, -212, -68, null], "600 K": [-492, -297, -123, null], "900 K": [-546, -349, -166, null]}, "seebeck_coefficient_with_scattering_by_density_of_states_microvolt_per_K": {"300 K": [-352, -168, -43, null], "600 K": [-443, -249, -85, null], "900 K": [-494, -298, -120, null]}, "seebeck_coefficient_by_axis_microvolt_per_K": {"best conducting": {"300 K": [-402, -212, -68, null], "600 K": [-493, -297, -124, null], "900 K": [-546, -349, -166, null]}, "second": {"300 K": [-402, -211, -68, null], "600 K": [-492, -297, -123, null], "900 K": [-545, -349, -165, null]}, "third": {"300 K": [-402, -212, -68, null], "600 K": [-492, -297, -124, null], "900 K": [-546, -350, -166, null]}}, "conductivity_over_relaxation_time_1e18_per_ohm_m_s": {"300 K": [0.057, 0.57, 5.4, null], "600 K": [0.055, 0.55, 5.3, null], "900 K": [0.053, 0.53, 5.1, null]}, "conductivity_over_relaxation_time_by_axis_1e18_per_ohm_m_s": {"best conducting": {"300 K": [0.07, 0.7, 6.7, null], "600 K": [0.068, 0.68, 6.5, null], "900 K": [0.066, 0.65, 6.3, null]}, "second": {"300 K": [0.051, 0.51, 4.8, null], "600 K": [0.049, 0.49, 4.7, null], "900 K": [0.048, 0.47, 4.6, null]}, "third": {"300 K": [0.049, 0.49, 4.7, null], "600 K": [0.048, 0.47, 4.6, null], "900 K": [0.046, 0.46, 4.4, null]}}, "fermi_level_above_the_conduction_band_bottom_eV": {"300 K": [-0.06, 0.01, 0.15, null], "600 K": [-0.17, -0.04, 0.14, null], "900 K": [-0.3, -0.12, 0.11, null]}, "conductivity_mass_in_electron_masses": {"300 K": [0.5, 0.5, 0.52, null], "600 K": [0.51, 0.51, 0.54, null], "900 K": [0.53, 0.53, 0.55, null]}, "seebeck_mass_in_electron_masses": {"300 K": [0.49, 0.49, 0.5, null], "600 K": [0.5, 0.5, 0.5, null], "900 K": [0.5, 0.5, 0.51, null]}, "highest_power_factor_over_relaxation_time_1e10_W_per_m_K2_s": {"300 K": 2.9, "600 K": 8.1, "900 K": 14}, "doping_at_that_power_factor_per_cm3": {"300 K": 3e+19, "600 K": 8e+19, "900 K": 1e+20}, "seebeck_coefficient_at_that_power_factor_microvolt_per_K": {"300 K": -131, "600 K": -136, "900 K": -139}, "gap_of_these_bands_eV": 5.79}, "ground_state": {"method": "r²SCAN", "program": "dft", "energy_above_hull_meV_per_atom": 15, "magnetic_order": "none"}, "notes_on_the_results": {"notes": ["The bands are r²SCAN's, corrected by a fit to HSE06's own levels at 41 k-points. Near the edges the fit misses a point that is left out of it by about 3 meV, on average.", "The bands have a gap of 5.79 eV, against a gap of 4.84 eV in r²SCAN with spin–orbit coupling.", "Within 0.3 eV of their bottom, the conduction bands have minima at Γ (one valley).", "A null Seebeck coefficient at one doping is where the Fermi level would lie over 0.5 eV beyond the gap, which wasn't calculated.", "The remaining notes are on the crystal's structure and ground state.", "The crystal lies 15 meV per atom above another structure of this formula, one built by analogy with a form of LiDyO₂, in space group Pnma."]}, "run_times": {"this_property": ["r²SCAN+SOC single point with band energies, 6 runs (16 atoms, 48 k-points): from 8 s (bands at 9 k-points) to 33 s (bands at 80 k-points) on 16 vCPUs, summing to 2.2 min.", "Gaussian-process model of a hybrid's correction to the bands, 3 runs: 3 s each on 4 vCPUs (AMD EPYC), summing to 9 s.", "HSE06+SOC single point with band energies, 2 runs (16 atoms, 20 k-points, light settings): 80 s (bands at 18 k-points) and 84 s (bands at 14 k-points) on 16 vCPUs.", "BoltzTraP2, band interpolation and Boltzmann transport (16 atoms, 13 bands, 430 irreducible k-points): 7 s on 4 vCPUs (AMD EPYC).", "BoltzTraP2, band interpolation and search for valleys (16 atoms, 13 bands, 430 irreducible k-points): 4 s on 4 vCPUs (AMD EPYC).", "Together these used 80 vCPU-minutes."]}}